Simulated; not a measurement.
{"title": "Diffusion of Cr through Ti₂AlN, by Al vacancies", "series": ["Cr in conducting nitrides, on a metal's site", "Guests in Ti₂AlN, on the Al site"], "method": "Plane-wave PAW DFT in our DFT code, in a neutral periodic cell of the ideal crystal, of fixed size, at 0 K, with no zero-point energy or spin–orbit coupling. The learned potential PET-OMat-S 1.0 proposed starting structures, and gives none of the values. r²SCAN relaxed them with quicker settings: a 2×2×2 k-mesh, a smearing of 0.2 eV, coarser grids, larger cores for a host's late metals, and plane waves that fade out around 390 eV. r²SCAN's energies are single points at those structures, on a 6×6×5 mesh (interpolated from a coarser one) with that cutoff at 510 eV and a search for lower electronic and magnetic states, and are extrapolated from a smearing of 0.1 eV to none. PBEsol, RPBE and optB86b-vdW gave single points on the coarse mesh, with spin only where r²SCAN has moments and with those structures stretched to each one's own lattice, and take r²SCAN's correction for the mesh.", "search": "The potential found 10 forms and tried 35 paths between them. r²SCAN then made 11 relaxations, screened the saddles that could matter by single points, and made 3 climbing-image elastic bands, from bent starts. No saddle's vibrations were calculated. The search allows one vacancy, within 5.9 Å of the guest, and at most one host atom on a wrong site, so it leaves out clusters of vacancies. This is diffusion through the perfect lattice, while in a real film grain boundaries are often much faster.", "definitions": "The migration barrier is the highest saddle of the lowest path found on which the guest can travel without end, over the defect's lowest form. The pair has to travel as a whole, so the vacancy must also get round the guest, or leave it and come back. A binding energy is positive where the two attract. The activation energies are the highest saddle over the lone guest on its site, with and without the cost of making the vacancy, and hold at low temperature while few guests are paired. But where a vacancy costs less than the binding energy, most guests on these sites are paired in equilibrium, so the one with equilibrium vacancies counts from the pair, and equals the migration barrier. Clusters aren't allowed for. A guest that prefers another sort of site has to pay that difference too. A removed host atom joins its own pure element (hexagonal close-packed Ti; face-centred cubic Al; N₂ gas), so energies for different sites aren't for one equilibrium. A relaxation volume is by how much the defect would swell the crystal at a fixed shape (which the bulk modulus also assumes), and directions are on the conventional cell's three axes.", "known_errors": "Against measurements, the main method's activation energies with equilibrium vacancies, taken at a pure element's chemical potential or midway between the two and not at these records' narrower limits, were 51% off on average (2.25 eV, and at worst 101% too high, for Mo in MoSi₂) for 10 cases in TiC, ZrC, NbC, NiAl, MoSi₂, TiSi₂, CoSi₂ and TiN, and 9 were too high. That misses our mark for the values. The other functionals erred alike. The cell's size and the search's limits explain a part. The rest, which wasn't tested, is probably that real samples are off stoichiometry, and diffuse by clusters of defects or along boundaries. So diffusion in a real film may be many decades faster. The barrier wasn't checked apart from the other terms. In tests, a final mesh 1.6 times as dense moved 9 barriers by 0.01 eV on average (0.4% of their size, and 0.03 eV at most), and 21 vacancies' formation energies by 0.03 eV on average (1.4% of their size, and 0.13 eV at most). Cells of twice the size moved 14 barriers by 0.09 eV on average (3.0% of their size, and 0.39 eV at most), and 12 vacancies' formation energies by 0.07 eV on average (2.3% of their size, and 0.29 eV at most). VASP in our DFT code's place moved 7 barriers by 0.01 eV on average (0.3% of their size, and 0.02 eV at most), and 4 vacancies' formation energies by 0.01 eV on average (0.3% of their size, and 0.02 eV at most). The search can miss a lower path or form. Of 53 routes that a test searched again, twice as hard and with other potentials, 4 ended with a saddle or a resting form over 0.1 eV lower, and 2 with one that much higher, by up to 23% of the barrier. Binding energies are less sure in proportion. The denser mesh moved 7 of them by 0.03 eV on average (9% of their size, and 0.06 eV at most), and the larger cells moved 10 by 0.04 eV (10%, and 0.14 eV at most).", "host": {"name": "Ti₂AlN", "structure": "layered MAX phase", "space_group": "P6_3/mmc (194)", "r²SCAN lattice constants, Å": [2.977, 2.977, 13.621], "r²SCAN bulk modulus, GPa": 167, "supercell": "128 sites, at least 11.91 Å from their images", "formation energy, eV per atom": {"r²SCAN": -1.3, "PBEsol": -1.29, "RPBE": -1.07, "optB86b-vdW": -1.28}, "r²SCAN mean Bader charges, e": {"Ti": 1.36, "Al": -0.84, "N": -1.88}}, "values": {"migration barrier, eV": {"r²SCAN": 0.87, "PBEsol": 0.86, "RPBE": 0.78, "optB86b-vdW": 0.81}, "vacancy's formation energy, eV": {"against pure Al": {"r²SCAN": 3.28, "PBEsol": 3.17, "RPBE": 2.95, "optB86b-vdW": 3.13}}, "activation energy with equilibrium vacancies, eV": {"against pure Al": {"r²SCAN": 4.13, "PBEsol": 4.06, "RPBE": 3.76, "optB86b-vdW": 3.97}}, "binding energy of the lowest pair, eV": {"r²SCAN": 0.01, "PBEsol": -0.04, "RPBE": -0.03, "optB86b-vdW": -0.03}, "activation energy at a fixed concentration of vacancies, eV": {"r²SCAN": 0.86, "PBEsol": 0.89, "RPBE": 0.81, "optB86b-vdW": 0.84}, "r²SCAN binding energy of a pair 5.16 Å apart, eV": 0.01, "the path's highest hop that moves the guest": {"in which": "the guest moves 2.97 Å", "its top over the lowest pair, eV": {"r²SCAN": 0.76, "PBEsol": 0.75, "RPBE": 0.67, "optB86b-vdW": 0.71}}, "directions": "That barrier is for travel within the (0 0 1) plane or any equivalent. No way in all three dimensions was established. A vacancy that goes further than 5.9 Å from the guest wasn't tried, and might open more directions at that barrier.", "agreement": "r²SCAN, PBEsol, RPBE and optB86b-vdW put the migration barrier from 0.78 to 0.87 eV, a spread of 10% of r²SCAN's value."}, "rates": {"about": "Each is log₁₀ of a rate in s⁻¹, as ν exp(−E/kT) with that functional's energy. ν is 4.2 THz, the frequency in a sine-shaped well of the limiting hop's r²SCAN height, length and mass. That leaves out the entropy and the number of equivalent hops, which can add two or more decades, and an error of 0.1 eV is 0.75 decades at 400 °C.", "one pair's passages over the highest saddle": {"100 °C": {"r²SCAN": 0.9, "PBEsol": 1.0, "RPBE": 2.1, "optB86b-vdW": 1.7}, "400 °C": {"r²SCAN": 6.1, "PBEsol": 6.2, "RPBE": 6.8, "optB86b-vdW": 6.6}, "800 °C": {"r²SCAN": 8.6, "PBEsol": 8.6, "RPBE": 9.0, "optB86b-vdW": 8.8}}}, "the lowest form, in r²SCAN": {"form": "The guest is on a site of Al, 0.01 Å from its centre. Empty site: Al (5.2 Å from the guest).", "guest's nearest atoms' distances, Å": {"Ti": [2.83, 2.83, 2.84, 2.84, 2.84, 2.84], "Al": [2.92, 2.92, 2.93, 2.93, 2.95, 2.96]}, "guest's Bader charge, e": -0.69, "guest's Bader volume, Å³": 19.6, "guest's moment, μB": 3.25, "relaxation volume, Å³": 0.8, "atoms around the guest (x y z from it, Å)": "Ti -1.48 -0.86 2.25; Ti -1.48 -0.86 -2.25; Ti 1.48 -0.86 -2.26; Ti 0.00 1.71 2.26; Ti 1.48 -0.86 2.26; Ti 0.00 1.71 -2.26; Al 1.45 -2.53 0.00; Al -1.47 2.53 0.00; Al 1.46 2.54 0.00; Al 2.93 -0.01 0.00; Al -1.50 -2.55 0.00; Al -2.96 -0.02 0.00"}, "the highest saddle, in r²SCAN": {"on a hop in which": "an atom of Al moves 2.94 Å", "that atom's nearest atoms' distances, Å": {"Al": [2.54, 2.78], "Ti": [2.63, 2.64, 3.0, 3.01, 3.02, 3.02]}, "guest's nearest atoms' distances, Å": {"Ti": [2.82, 2.82, 2.82, 2.82, 2.84, 2.84], "Al": [2.9, 2.92, 2.93, 2.97, 2.97]}, "guest's moment, μB": 3.32, "relaxation volume, Å³": 2.9, "atoms around the guest (x y z from it, Å)": "Ti -0.01 1.69 2.26; Ti -0.01 1.69 -2.26; Ti -1.50 -0.89 -2.22; Ti -1.50 -0.89 2.22; Ti 1.48 -0.88 2.26; Ti 1.48 -0.88 -2.26; Al -1.49 2.49 0.00; Al 1.46 2.53 0.00; Al 2.93 -0.01 0.00; Al -1.25 -2.69 0.00; Al 1.52 -2.56 0.00"}, "path": {"about": "Energies here are r²SCAN's with the quicker settings, over form A, which is the lowest with the final ones. These hops can be repeated without end, and each round advances the guest by 2.58 Å along [1 2 0] on average.", "forms": {"A": {"energy, eV": 0.0, "form": "The guest is on a site of Al, 0.01 Å from its centre. Empty site: Al (5.2 Å from the guest)."}, "B": {"energy, eV": 0.01, "form": "The guest is on a site of Al, 0.01 Å from its centre. Empty site: Al (3.0 Å from the guest)."}}, "hops": [{"from": "A", "to": "B", "in which": "an atom of Al moves 2.94 Å", "top, eV": 0.86}, {"from": "B", "to": "B", "in which": "the guest moves 2.97 Å", "top, eV": 0.77}, {"from": "B", "to": "B", "in which": "an atom of Al moves 2.83 Å", "top, eV": 0.64}, {"from": "B", "to": "A", "in which": "an atom of Al moves 2.94 Å", "top, eV": 0.86}]}, "run_times": ["r²SCAN relaxation of the perfect supercell, in our DFT code (128 atoms): 70 s on 16 vCPUs (AMD EPYC).", "r²SCAN single points at the full cutoff, on the fine mesh with a search for lower electronic states, and on the coarse mesh, in our DFT code, 2 runs (127 to 128 atoms): 373 to 1,413 s each on 32 vCPUs (AMD EPYC).", "single points in PBEsol, RPBE, optB86b-vdW, in our DFT code, 2 runs (127 to 128 atoms): 147 to 1,229 s each on 8 vCPUs (AMD EPYC).", "relaxations of a reference crystal or molecule in each functional, in our DFT code, 10 runs (1 to 8 atoms): 6 to 39 s each on 8 vCPUs (AMD EPYC, Intel Xeon).", "a search for forms and paths with the learned potential PET-OMat-S 1.0, which only proposes structures (127 atoms): 544 s on 8 vCPUs (AMD EPYC).", "a stretch of the search for the lowest path, which is many r²SCAN relaxations and elastic bands, in our DFT code (127 atoms): 219 s on one H100.", "r²SCAN single points at the full cutoff, on the fine mesh with a search for lower electronic states, and on the coarse mesh, in our DFT code, 6 runs (127 to 128 atoms): 35 to 57 s each on one H100.", "single points in PBEsol, RPBE, optB86b-vdW, in our DFT code, 2 runs (127 to 128 atoms): 39 to 141 s each on one H100.", "a search for single sites' forms with the learned potential PET-OMat-S 1.0, which only proposes structures, 2 runs (127 to 128 atoms): 85 to 326 s each on 4 vCPUs (AMD EPYC).", "r²SCAN relaxations of one site, in our DFT code, 2 runs (127 to 128 atoms): 142 to 415 s each on 8 vCPUs (AMD EPYC, AMD EPYC 9755)."]}